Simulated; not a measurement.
{"material": "amorphous Sc₀.₇Al₀.₃O₁.₅ on SiGe₃", "family": "amorphous insulators on silicon, germanium and other cubic channels", "design": {"channel": "SiGe3", "host": "Sc", "guest": "Al", "share": 0.3, "nitrogen": 0}, "what": "one cell of amorphous Sc₀.₇Al₀.₃O₁.₅", "formula": "Al13Sc31O66", "method": "Quenched from the melt with the learned potential PET-MAD, which also gave the vibrations, and relaxed with its cell in r²SCAN (our DFT code). The gap with vibrations is from one snapshot, so its difference from the gap at rest is noisy. A gap is at Γ. It passes over one filled level for every 20 anions, and up to as many empty ones that are spread over fewer than ten atoms. Our DFT code is version 0.2.0, and VASP is version 6.6.1, in our patched build r10. PET-MAD gives forces in two ways, as the gradient of its energy and by a quicker direct prediction, which needn't agree with it. This cell was quenched with the gradient, and the glasses in the method's own check against measurements with the direct forces. The optical permittivity is from r²SCAN in VASP.", "check_against_measurements": {"summary": "This method failed its check, against internal photoemission from one group on 12 channels and photoemission from seven groups on silicon. Between channels, a change in the insulator's conduction edge over the channel's valence edge was 0.68 eV off (root mean square), where 0.5 was allowed and predicting no change gives 0.70. A change of insulator was 0.69 eV off for electrons, against 0.64, and 0.87 for holes, against 0.92. Without silica, both were about twice as far off as predicting no change. Against internal photoemission, the conduction edges of insulators other than silica lay 0.5 eV too low on silicon, on average, and 0.5 eV too high on germanium. Barriers for holes were 0.7 eV too high on average, and Al₂O₃'s and HfO₂'s on silicon 0.9 to 2.3 eV too high. Nine of the alloy channels weren't compared, SiGe among them. The channel's gap, which the barrier for electrons subtracts, is unchecked, as are the density, the permittivity and the bonds.", "properties": {}}, "caveats": ["By our own rule, a cell is partly crystallised if its cations' strongest Bragg peak is over half a perfect crystal's. Glassy ones have 0.15 to 0.4 of it, and some lie between.", "The hybrid's gaps of these glasses can miss those of real films by about 2 eV either way. Silica's is 9.9 eV against a measured 8.9 (Afanas'ev and Stesmans, 2000)."], "quench_ps": 13.8, "partly_crystallised": false, "density_g_cm3": 3.486, "optical_permittivity_zz": 3.754, "gap_ev": {"r2scan": 4.706, "hse06": 5.878, "dielectric_dependent_pbe0": 6.789, "dielectric_dependent_pbe0_with_vibrations": 6.421}, "cations": {"Al": {"anions_around": 4.308, "median_bond_angstrom": 1.791}, "Sc": {"anions_around": 5.871, "median_bond_angstrom": 2.116}}, "largest_force_left_ev_angstrom": 0.043, "structure_from_learned_potential": {"lattice_angstrom": [[11.005, 0.0, 0.0], [0.0, 11.005, 0.0], [0.0, 0.0, 11.005]], "sites_fractional": [["O", 0.5314, 0.0409, 0.7789], ["Sc", 0.2006, 0.9453, 0.1478], ["O", 0.5746, 0.7297, 0.2131], ["O", 0.7439, 0.9576, 0.6875], ["O", 0.1662, 0.8315, 0.5206], ["Sc", 0.3228, 0.1845, 0.0399], ["Sc", 0.8574, 0.6826, 0.9819], ["Sc", 0.4198, 0.7133, 0.8575], ["Sc", 0.1226, 0.1339, 0.3605], ["O", 0.7908, 0.8057, 0.1021], ["Sc", 0.429, 0.8576, 0.594], ["O", 0.1597, 0.3006, 0.4651], ["O", 0.1938, 0.0268, 0.9716], ["O", 0.0846, 0.4133, 0.7656], ["O", 0.0092, 0.689, 0.86], ["O", 0.3933, 0.3537, 0.0829], ["Al", 0.2946, 0.2372, 0.5427], ["O", 0.5225, 0.7897, 0.7302], ["Sc", 0.6549, 0.8808, 0.8322], ["O", 0.469, 0.2588, 0.3117], ["Al", 0.7285, 0.0386, 0.3251], ["Al", 0.7358, 0.4159, 0.0436], ["Sc", 0.9194, 0.0108, 0.7282], ["O", 0.1653, 0.2717, 0.9548], ["O", 0.9765, 0.1572, 0.8289], ["O", 0.2503, 0.7542, 0.887], ["O", 0.4459, 0.5895, 0.0075], ["Sc", 0.1665, 0.5921, 0.8076], ["O", 0.3752, 0.7162, 0.4801], ["O", 0.7557, 0.7099, 0.8263], ["Sc", 0.7616, 0.7362, 0.2729], ["Al", 0.0562, 0.7323, 0.1632], ["O", 0.8089, 0.4588, 0.8741], ["O", 0.5025, 0.1407, 0.092], ["O", 0.7059, 0.579, 0.0413], ["Sc", 0.4267, 0.5218, 0.6399], ["O", 0.2469, 0.1382, 0.2044], ["Al", 0.1695, 0.9699, 0.6058], ["O", 0.804, 0.5666, 0.3023], ["O", 0.0765, 0.6177, 0.6368], ["Al", 0.2125, 0.6792, 0.5407], ["O", 0.3189, 0.9867, 0.6663], ["O", 0.1629, 0.5561, 0.4404], ["O", 0.544, 0.7995, 0.9747], ["Sc", 0.4964, 0.65, 0.369], ["Sc", 0.7259, 0.8626, 0.5239], ["Al", 0.5766, 0.6679, 0.0666], ["Al", 0.8953, 0.2107, 0.1678], ["O", 0.0516, 0.0442, 0.5194], ["O", 0.8971, 0.9171, 0.8811], ["O", 0.9788, 0.5991, 0.1064], ["Sc", 0.459, 0.4143, 0.9173], ["O", 0.902, 0.8229, 0.5763], ["Sc", 0.259, 0.4311, 0.3581], ["Sc", 0.2934, 0.5771, 0.1216], ["O", 0.1402, 0.4523, 0.2133], ["O", 0.9892, 0.7269, 0.3098], ["O", 0.5622, 0.95, 0.5286], ["Sc", 0.407, 0.0817, 0.2998], ["O", 0.2142, 0.734, 0.1646], ["O", 0.6711, 0.711, 0.441], ["O", 0.9278, 0.4517, 0.4557], ["O", 0.0948, 0.9655, 0.2919], ["Sc", 0.9848, 0.5414, 0.3113], ["Al", 0.5267, 0.2932, 0.1617], ["O", 0.6628, 0.3667, 0.1816], ["O", 0.8867, 0.3463, 0.0785], ["O", 0.7255, 0.1995, 0.7637], ["O", 0.9828, 0.115, 0.074], ["O", 0.9634, 0.2281, 0.3103], ["Sc", 0.8583, 0.9691, 0.0518], ["O", 0.3045, 0.6498, 0.6824], ["Al", 0.2129, 0.3245, 0.8046], ["Sc", 0.7433, 0.5269, 0.4736], ["O", 0.9388, 0.2868, 0.6188], ["O", 0.8105, 0.9014, 0.3591], ["Sc", 0.9191, 0.6922, 0.6949], ["O", 0.7851, 0.0977, 0.1895], ["O", 0.6179, 0.3355, 0.9569], ["O", 0.5489, 0.5161, 0.4922], ["Sc", 0.6009, 0.1583, 0.9082], ["Sc", 0.5496, 0.942, 0.1159], ["O", 0.4096, 0.2162, 0.8707], ["O", 0.3272, 0.4382, 0.7866], ["Sc", 0.8753, 0.3034, 0.7826], ["O", 0.4708, 0.1995, 0.599], ["Sc", 0.6367, 0.1003, 0.6269], ["O", 0.0851, 0.9377, 0.7371], ["O", 0.5514, 0.5319, 0.7812], ["O", 0.359, 0.3889, 0.5226], ["O", 0.6796, 0.0038, 0.9774], ["O", 0.0308, 0.8585, 0.071], ["Sc", 0.0052, 0.8786, 0.4247], ["Al", 0.3925, 0.1209, 0.7327], ["Sc", 0.8622, 0.2621, 0.4625], ["Al", 0.7117, 0.5568, 0.7866], ["O", 0.7065, 0.3464, 0.4868], ["Al", 0.0761, 0.1356, 0.9498], ["O", 0.2485, 0.2101, 0.6959], ["Sc", 0.0607, 0.4333, 0.0526], ["O", 0.2947, 0.1057, 0.4452], ["O", 0.384, 0.537, 0.2777], ["O", 0.3791, 0.9418, 0.1715], ["Sc", 0.061, 0.4286, 0.5753], ["Sc", 0.5324, 0.3295, 0.4651], ["O", 0.7936, 0.5634, 0.6468], ["O", 0.1917, 0.5228, 0.9781], ["Sc", 0.0992, 0.8558, 0.8952], ["O", 0.5801, 0.0007, 0.2849], ["O", 0.7487, 0.1094, 0.468]]}, "structure_after_r2scan": {"lattice_angstrom": [[10.758, -0.001, 0.047], [-0.001, 11.04, -0.113], [0.047, -0.113, 11.234]], "sites_fractional": [["O", 0.535, 0.0392, 0.7767], ["Sc", 0.1985, 0.9432, 0.1431], ["O", 0.57, 0.7217, 0.2169], ["O", 0.756, 0.9388, 0.6881], ["O", 0.1641, 0.8309, 0.5217], ["Sc", 0.3289, 0.181, 0.0401], ["Sc", 0.856, 0.6723, 0.9837], ["Sc", 0.4229, 0.7071, 0.8607], ["Sc", 0.1129, 0.1388, 0.3463], ["O", 0.7853, 0.7987, 0.1019], ["Sc", 0.4267, 0.8595, 0.6005], ["O", 0.1341, 0.3051, 0.4658], ["O", 0.1875, 0.0296, 0.9751], ["O", 0.0772, 0.4155, 0.7751], ["O", 0.0063, 0.696, 0.8638], ["O", 0.4134, 0.3482, 0.0865], ["Al", 0.2638, 0.2416, 0.5406], ["O", 0.5181, 0.7914, 0.736], ["Sc", 0.6524, 0.8787, 0.8337], ["O", 0.4913, 0.254, 0.3069], ["Al", 0.7229, 0.0357, 0.3327], ["Al", 0.7472, 0.4126, 0.0205], ["Sc", 0.9094, 0.0321, 0.7499], ["O", 0.1724, 0.2762, 0.9636], ["O", 0.0053, 0.1724, 0.8257], ["O", 0.25, 0.7583, 0.8819], ["O", 0.4467, 0.5867, 0.011], ["Sc", 0.1628, 0.5957, 0.8149], ["O", 0.3733, 0.7223, 0.4848], ["O", 0.7548, 0.7143, 0.8327], ["Sc", 0.76, 0.7324, 0.2715], ["Al", 0.0569, 0.7289, 0.1579], ["O", 0.8089, 0.4718, 0.868], ["O", 0.5117, 0.1355, 0.0868], ["O", 0.7038, 0.5686, 0.049], ["Sc", 0.4232, 0.5083, 0.6474], ["O", 0.2438, 0.1449, 0.2018], ["Al", 0.1588, 0.969, 0.6056], ["O", 0.8, 0.5627, 0.3012], ["O", 0.0751, 0.6215, 0.6465], ["Al", 0.212, 0.6801, 0.5473], ["O", 0.3128, 0.9953, 0.6611], ["O", 0.1609, 0.5596, 0.4474], ["O", 0.5449, 0.7963, 0.979], ["Sc", 0.4926, 0.6475, 0.3757], ["Sc", 0.7289, 0.8513, 0.522], ["Al", 0.5775, 0.6676, 0.0701], ["Al", 0.8594, 0.2245, 0.1607], ["O", 0.0536, 0.0472, 0.5105], ["O", 0.9072, 0.9384, 0.8938], ["O", 0.9792, 0.5957, 0.1038], ["Sc", 0.4592, 0.4121, 0.9207], ["O", 0.9032, 0.7942, 0.5482], ["Sc", 0.2545, 0.4332, 0.3633], ["Sc", 0.298, 0.5765, 0.1289], ["O", 0.1427, 0.4561, 0.2183], ["O", 0.9868, 0.7276, 0.3009], ["O", 0.5663, 0.9465, 0.5359], ["Sc", 0.4052, 0.0857, 0.2959], ["O", 0.2181, 0.7347, 0.1655], ["O", 0.6655, 0.7058, 0.438], ["O", 0.9256, 0.4607, 0.4569], ["O", 0.0915, 0.9692, 0.2857], ["Sc", 0.9839, 0.5432, 0.3124], ["Al", 0.5464, 0.2794, 0.1594], ["O", 0.7057, 0.3183, 0.1545], ["O", 0.8997, 0.3451, 0.0427], ["O", 0.7556, 0.1736, 0.7724], ["O", 0.9657, 0.1245, 0.0738], ["O", 0.949, 0.2401, 0.296], ["Sc", 0.8602, 0.9672, 0.0639], ["O", 0.3047, 0.641, 0.6825], ["Al", 0.2058, 0.3217, 0.8095], ["Sc", 0.7415, 0.5308, 0.4751], ["O", 0.9241, 0.3056, 0.6235], ["O", 0.8057, 0.8992, 0.3609], ["Sc", 0.9183, 0.7093, 0.697], ["O", 0.7772, 0.0844, 0.1954], ["O", 0.625, 0.3341, 0.9413], ["O", 0.5421, 0.5113, 0.5013], ["Sc", 0.6069, 0.1527, 0.905], ["Sc", 0.5575, 0.9441, 0.1162], ["O", 0.4099, 0.2118, 0.8711], ["O", 0.3255, 0.4325, 0.7926], ["Sc", 0.8919, 0.3136, 0.792], ["O", 0.4947, 0.2035, 0.6119], ["Sc", 0.6475, 0.0911, 0.6297], ["O", 0.0663, 0.9281, 0.7273], ["O", 0.5477, 0.5371, 0.7858], ["O", 0.35, 0.3785, 0.522], ["O", 0.6812, 0.0003, 0.976], ["O", 0.0325, 0.8555, 0.0709], ["Sc", 0.0066, 0.8765, 0.419], ["Al", 0.3963, 0.1277, 0.7272], ["Sc", 0.8663, 0.268, 0.4595], ["Al", 0.7099, 0.5654, 0.782], ["O", 0.7076, 0.3518, 0.4632], ["Al", 0.0725, 0.1442, 0.9615], ["O", 0.2478, 0.2161, 0.6938], ["Sc", 0.0694, 0.4298, 0.057], ["O", 0.2942, 0.124, 0.4371], ["O", 0.3836, 0.5312, 0.2839], ["O", 0.3797, 0.9507, 0.1594], ["Sc", 0.0496, 0.4418, 0.5818], ["Sc", 0.5312, 0.3192, 0.4698], ["O", 0.791, 0.5762, 0.6462], ["O", 0.197, 0.5269, 0.9829], ["Sc", 0.0962, 0.8652, 0.8921], ["O", 0.5718, 0.9958, 0.291], ["O", 0.7488, 0.1141, 0.4697]]}, "run_times": ["r²SCAN and HSE06 on the channel's crystal in our DFT code (8 atoms): 227 s on 16 vCPUs (AMD EPYC).", "melt and quench of the insulator on the channel with PET-MAD, 10 runs (239 atoms): 476 to 1,317 s each on 16 vCPUs (AMD EPYC, Intel Xeon).", "r²SCAN relaxation of the stack in our DFT code, 10 runs (239 atoms): 188 to 323 s each on 16 vCPUs (AMD EPYC, Intel Xeon).", "melt, quench and vibrations of the glass with PET-MAD, on its energy's gradient, 6 runs (110 atoms): 1,768 to 1,846 s each on 4 vCPUs (Intel Xeon).", "r²SCAN relaxation of the glass in our DFT code, 6 runs (110 atoms): 106 to 324 s each on 16 vCPUs (AMD EPYC, Intel Xeon).", "levels of the glass in our DFT code, once with HSE06 and twice with dielectric-dependent PBE0, 6 runs (110 atoms): 231 to 377 s each on 16 vCPUs (AMD EPYC, Intel Xeon)."]}